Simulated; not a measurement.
{"formula": "La3Pt2Sn7", "space_group": "Cmmm", "property": "Mössbauer parameters", "of": {"nucleus": "119Sn"}, "method": {"name": "r²SCAN", "program": "dft", "known_error": "In our tests its isomer shifts missed 27 measured ones by 0.12 mm/s on average, and its splittings were typically a quarter off, and too large for tin(II)."}, "notes": ["The parameters are for atoms at rest. Velocities are for the γ ray of 23.87 keV. The splitting has the sign of eQVzz, for the excited level's tabulated quadrupole moment Q of −132 mb (Stone, IAEA, INDC(NDS)-0833, 2021). A site's number counts its element's sites in the structure's order.", "The isomer shift is against CaSnO₃ or SnO₂, from the density at the nucleus by a straight line that is fitted to the measured shifts of 27 sites. How well it ranks similar crystals hasn't been tested.", "Spin–orbit coupling is left out, which can move the gradients at and beside Pt and Sn. In our tests it moved some heavy elements' by next to nothing, and Bi's in Bi₂Se₃ by over half.", "The remaining notes are on the crystal's structure and ground state.", "r²SCAN puts grey tin, the reference for Sn, about 0.1 eV per atom too far below white tin, the metal (against the real difference in Mehl et al., arXiv:2010.07168). So a metal's formation energy can be about 0.1 eV too high for each Sn atom, as our fit to measured intermetallics also finds, with a wide scatter. That changes its energy above the hull only where elemental Sn is a competing phase."], "structure": {"cell": {"a": 4.72, "b": 28.293, "c": 4.692}, "sites": [["La", "2a", 0, 0, 0], ["La", "4j", 0, 0.3177, 0.5], ["Pt", "4i", 0, 0.1304, 0], ["Sn", "2c", 0.5, 0, 0.5], ["Sn", "4i", 0, 0.2222, 0], ["Sn", "4i", 0, 0.4139, 0], ["Sn", "4j", 0, 0.0859, 0.5]], "relaxed_in": "r²SCAN", "starting_structure": "a guess, made by putting other elements into another crystal's structure, and relaxing or resizing it with learned potentials"}, "values": {"sites": {"Sn1": {"isomer_shift_mm_per_s": 2.47, "quadrupole_splitting_mm_per_s": -1.58, "Vzz_1e21_V_per_m2": 19.0, "asymmetry": 0.03, "Vzz_axis": "along b"}, "Sn2": {"isomer_shift_mm_per_s": 1.81, "quadrupole_splitting_mm_per_s": -1.13, "Vzz_1e21_V_per_m2": 13.7, "asymmetry": 0.06, "Vzz_axis": "along a"}, "Sn3": {"isomer_shift_mm_per_s": 2.06, "quadrupole_splitting_mm_per_s": -1.55, "Vzz_1e21_V_per_m2": 18.5, "asymmetry": 0.22, "Vzz_axis": "along c"}, "Sn4": {"isomer_shift_mm_per_s": 2.07, "quadrupole_splitting_mm_per_s": -1.59, "Vzz_1e21_V_per_m2": 18.9, "asymmetry": 0.31, "Vzz_axis": "along a"}}, "mean_isomer_shift_mm_per_s": 2.05}, "ground_state": {"method": "r²SCAN", "program": "dft", "energy_above_hull_meV_per_atom": 19, "magnetic_order": "none"}, "notes_on_the_results": {"notes": ["At Sn1, a coarser mesh of k-points changes the quadrupole splitting by 0.09 mm/s.", "By Löwdin's projections, Sn1's valence shell holds 1.50 s and 2.48 p electrons, of which the p orbital along the axis of Vzz holds 0.71 electrons, and the two across it 0.88 each on average; Sn3's valence shell holds 1.45 s and 2.68 p electrons, of which the p orbital along the axis of Vzz holds 0.78 electrons, and the two across it 0.95 each on average; Sn4's valence shell holds 1.45 s and 2.67 p electrons, of which the p orbital along the axis of Vzz holds 0.77 electrons, and the two across it 0.95 each on average. These counts move charge from anions to cations, so they compare only between sites with like neighbours, and to about 0.03 electron. In our tests an imbalance of under 0.2 electron followed the gradient poorly. In a few test crystals an s electron was worth about +3.6 mm/s of shift, and a p electron −0.4."]}, "run_times": {"this_property": ["r²SCAN single point with electric field gradients, 2 runs (12 atoms): 16 s (288 k-points) and 28 s (630 k-points) on 16 vCPUs (AMD EPYC).", "r²SCAN single point (12 atoms, 288 k-points): 23 s on 16 vCPUs (AMD EPYC).", "Together these used 18 vCPU-minutes."]}}